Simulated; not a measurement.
{"formula": "MgHgTe2", "space_group": "I-42d", "property": "effective masses", "method": {"name": "r²SCAN+rVV10 without spin–orbit coupling or phonons, as the bare bands' conductivity masses, averaged over each edge's carriers at 300 K", "program": "The DFT code and BoltzTraP2 26.3.1", "known_error": "In our tests against HSE06 with spin–orbit coupling, r²SCAN's mean masses were 8% off for the electrons of 12 semiconductors and 13% off for the holes of nine, which were mostly too light."}, "notes": ["A carrier's mass is the harmonic mean over directions.", "The distance to the next band is the least at one k-point, among the states within 0.1 eV of the edge.", "Spin–orbit coupling on its heavy atoms can change the masses markedly.", "The remaining notes are on the crystal's structure and ground state.", "The gap in r²SCAN+rVV10 is typically 20 to 30% too narrow, by our tests.", "With spin–orbit coupling a gap in r²SCAN+rVV10 is usually too narrow, so it needn't be nearer the real one than the gap without."], "values": {"electron_mass_mₑ": 0.14, "electron_masses_by_direction_mₑ": {"in the ab plane": 0.13, "along c": 0.14}, "electron_density_of_states_mass_mₑ": 0.13, "effective_density_of_conduction_states_at_300_K_per_cm3": 1.2e+18, "conduction_bottom_at": "Γ", "distance_to_the_next_conduction_band_eV": 1.08, "hole_mass_mₑ": 0.71, "hole_masses_by_direction_mₑ": {"in the ab plane": 0.71, "along c": 0.71}, "hole_density_of_states_mass_mₑ": 1.6, "effective_density_of_valence_states_at_300_K_per_cm3": 5.1e+19, "valence_top_at": "Γ", "distance_to_the_next_valence_band_eV": 0.0}, "structure": {"cell": {"a": 6.466, "c": 13.022}, "sites": [["Mg", "4a", 0, 0, 0], ["Hg", "4b", 0, 0, 0.5], ["Te", "8d", 0.2429, 0.25, 0.125]], "relaxed_in": "r²SCAN+rVV10", "starting_structure": "a calculated one from the Alexandria database"}, "ground_state": {"method": "r²SCAN+rVV10", "program": "dft", "energy_above_hull_meV_per_atom": 15, "magnetic_order": "none"}, "run_times": {"this_property": ["r²SCAN+rVV10 single point with band energies (8 atoms, 32 k-points, bands at 27 k-points): 63 s on 4 vCPUs (Intel Xeon).", "r²SCAN+rVV10 single point with band energies, 5 runs (8 atoms, 32 k-points): from 24 s (bands at 256 k-points) to 44 s (bands at 320 k-points) on 16 vCPUs, summing to 2.7 min.", "BoltzTraP2, band interpolation and Boltzmann transport (8 atoms, 4 bands, 642 irreducible k-points): 12 s on 4 vCPUs (AMD EPYC).", "Together these used 48 vCPU-minutes."]}}